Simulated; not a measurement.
{"series": "Metals' own adatoms on metals' hcp (10-10) faces", "what_changes": "the metal", "about": "These values are gathered from the members' own records, and the series may have further members that aren't given here. A pair of members is compared in the methods that have both. The methods disagree on it if two put it in opposite orders, each by more than any stated margin, and it's otherwise too close to tell if one is within that margin. Signs are counted likewise. A percentage is null where the mean size is within the margin. Agreement between methods doesn't show that they're right.", "quantities": [{"quantity": "barrier for hopping, in the easiest direction, in eV", "methods_and_checks": ["Plane-wave PAW in the DFT code. Sites and paths were searched on a learned potential that was corrected to each member's first method, and were converged in every semilocal one, while any hybrid's values are single points. A barrier for hopping is the highest saddle on the lowest route that was found from the adatom's lowest site to a copy of it, less that site's energy. On flat faces, mostly of metals, r²SCAN+rVV10's barriers have a median error of 26% against 87 measurements, which misses our mark of 20%."], "members": [{"member": "Co(10-10)", "RPBE": 0.159, "r²SCAN+rVV10": 0.032}, {"member": "Ru(10-10)", "note": "Its own record lists a doubt.", "PBEsol": 0.54, "r²SCAN+rVV10": 0.441, "RPBE": 0.503}], "agreement": {"margin": 0.02, "r²SCAN+rVV10 against RPBE": {"on_each_member's_sign": {"agree": 2, "disagree": 0}, "on_each_pair's_order": {"agree": 1, "disagree": 0}, "mean_difference": -0.0945, "mean_absolute_difference_as_percent_of_the_mean_size": 28.5, "mean_absolute_difference_in_changes_between_members_as_percent_of_their_mean_size": 18.9}}}, {"quantity": "barrier for hopping, in any other direction, in eV", "methods_and_checks": ["Plane-wave PAW in the DFT code. Sites and paths were searched on a learned potential that was corrected to each member's first method, and were converged in every semilocal one, while any hybrid's values are single points. A barrier for hopping is the highest saddle on the lowest route that was found from the adatom's lowest site to a copy of it, less that site's energy. On flat faces, mostly of metals, r²SCAN+rVV10's barriers have a median error of 26% against 87 measurements, which misses our mark of 20%."], "members": [{"member": "Co(10-10)", "RPBE": 0.907, "r²SCAN+rVV10": 1.018}, {"member": "Ru(10-10)", "note": "Its own record lists a doubt.", "PBEsol": 1.302, "r²SCAN+rVV10": 1.334, "RPBE": 1.073}], "agreement": {"margin": 0.02, "r²SCAN+rVV10 against RPBE": {"on_each_member's_sign": {"agree": 2, "disagree": 0}, "on_each_pair's_order": {"agree": 1, "disagree": 0}, "mean_difference": 0.186, "mean_absolute_difference_as_percent_of_the_mean_size": 18.8, "mean_absolute_difference_in_changes_between_members_as_percent_of_their_mean_size": 90.4}}}, {"quantity": "barrier for exchange with a surface atom, in eV", "methods_and_checks": ["Plane-wave PAW in the DFT code. Sites and paths were searched on a learned potential that was corrected to each member's first method, and were converged in every semilocal one, while any hybrid's values are single points. In an exchange the adatom takes a surface atom's place, and that atom becomes the adatom. On flat faces, mostly of metals, r²SCAN+rVV10's barriers have a median error of 26% against 87 measurements, which misses our mark of 20%."], "members": [{"member": "Co(10-10)", "RPBE": 1.026, "r²SCAN+rVV10": 0.997}, {"member": "Ru(10-10)", "note": "Its own record lists a doubt.", "PBEsol": 1.905, "r²SCAN+rVV10": 1.822, "RPBE": 1.676}], "agreement": {"margin": 0.02, "r²SCAN+rVV10 against RPBE": {"on_each_member's_sign": {"agree": 2, "disagree": 0}, "on_each_pair's_order": {"agree": 1, "disagree": 0}, "mean_difference": 0.0585, "mean_absolute_difference_as_percent_of_the_mean_size": 6.5, "mean_absolute_difference_in_changes_between_members_as_percent_of_their_mean_size": 26.9}}}, {"quantity": "adsorption energy, in eV", "methods_and_checks": ["Plane-wave PAW in the DFT code. Sites and paths were searched on a learned potential that was corrected to each member's first method, and were converged in every semilocal one, while any hybrid's values are single points. An adsorption energy is from the clean slab and the free atom, and is negative where the atom binds. Against 26 measured adsorption energies of metal atoms, nearly all on metals, r²SCAN+rVV10's median error is 26% (0.53 eV; always guessing the measured median gives 15%), and it binds too strongly in 21. That misses our mark of 10%."], "members": [{"member": "Co(10-10)", "RPBE": -3.707, "r²SCAN+rVV10": -4.239}, {"member": "Ru(10-10)", "note": "Its own record lists a doubt.", "PBEsol": -6.855, "r²SCAN+rVV10": -5.788, "RPBE": -5.263}], "agreement": {"margin": 0.02, "all methods": {"on_each_member's_sign": {"agree": 2, "disagree": 0}, "on_each_pair's_order": {"agree": 1, "disagree": 0}}, "r²SCAN+rVV10 against RPBE": {"on_each_member's_sign": {"agree": 2, "disagree": 0}, "on_each_pair's_order": {"agree": 1, "disagree": 0}, "mean_difference": -0.529, "mean_absolute_difference_as_percent_of_the_mean_size": 11.8, "mean_absolute_difference_in_changes_between_members_as_percent_of_their_mean_size": 0.4}}}]}